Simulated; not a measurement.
{"series": "on hydroxylated α-Al₂O₃(0001), with 15.3 bridging OH per nm²: AlH₃(NMe₃) loses one H after another, the first as it arrives from the gas", "what_changes": "the number of ligands already lost", "about": "These values are gathered from the members' own records, and the series may have further members that aren't given here. A pair of members is compared in the methods that have both. The methods disagree on it if two put it in opposite orders, each by more than any stated margin, and it's otherwise too close to tell if one is within that margin. Signs are counted likewise. A percentage is null where the mean size is within the margin. Agreement between methods doesn't show that they're right.", "quantities": [{"quantity": "the barrier from the lowest earlier minimum on the surface to the saddle, in eV", "methods_and_checks": ["Plane-wave PAW DFT on slabs in VASP 6.6.1, with no zero-point terms. A learned potential proposed the structures, r²SCAN+rVV10 converged them, and any other method is a single point on those. This sort of step missed our check against measurements. Against 4 measured apparent activation energies, of silanes with silica's OH and of water with Al–CH₃, with zero-point terms added, r²SCAN+rVV10 was off by 0.27 eV on average (31% of their mean size), and too low in 2. On the same structures the error was 0.26 eV (30%) in HSE06-D3(BJ), 0.28 eV (33%) in rev-vdW-DF2, 0.48 eV (56%) in RPBE. Of 5 differences over 0.3 eV between those cases, r²SCAN+rVV10 had the right sign in 3, and was off by 0.45 eV (55%) on average. One reference was measured in supercritical CO₂, and one is our slope through two measured rates. No barrier of a metal precursor, or on a nitride, was checked. As a rough test of energies, one molecule's ligand exchanges in r²SCAN+rVV10 released this share of a whole cycle's measured heat, which includes the film's condensation: 72% for Al₂O₃. These checks, and any counts of repeated searches, are from calculations in our DFT code, another code. On our DFT code's structures for 81 cases, VASP's barriers and energies differed from that code's by a mean 0.016 eV in r²SCAN+rVV10 (1.4% of their mean size), by 0.009 eV or less in HSE06-D3(BJ) and RPBE (under 1%), and by 0.031 eV in rev-vdW-DF2 (3%). In the 38 quickest of 64 cases that were repeated whole, r²SCAN+rVV10's values differed by a median 0.013 eV (1%). But three of those searches ended with another path or site, and had values up to fourfold, or 1.5 eV, apart. RPBE has no dispersion term, so can put a state that dispersion binds, as it does a large adsorbed molecule, far too high. The methods' agreement is therefore also counted without it."], "members": [{"member": "0", "note": "Its own record lists a doubt.", "r²SCAN+rVV10": 0.69, "HSE06-D3(BJ)": 0.77, "rev-vdW-DF2": 0.66, "RPBE": 0.72}, {"member": "1", "r²SCAN+rVV10": 0.59, "HSE06-D3(BJ)": 0.7, "rev-vdW-DF2": 0.61, "RPBE": 0.75}], "agreement": {"margin": 0.03, "all methods but RPBE": {"on_each_member's_sign": {"agree": 2, "disagree": 0}, "on_each_pair's_order": {"agree": 1, "disagree": 0}}, "all methods": {"on_each_member's_sign": {"agree": 2, "disagree": 0}, "on_each_pair's_order": {"agree": 0, "disagree": 0, "too_close_to_tell": 1}}, "HSE06-D3(BJ) against r²SCAN+rVV10": {"on_each_member's_sign": {"agree": 2, "disagree": 0}, "on_each_pair's_order": {"agree": 1, "disagree": 0}, "mean_difference": 0.095, "mean_absolute_difference_as_percent_of_the_mean_size": 14.8, "mean_absolute_difference_in_changes_between_members_as_percent_of_their_mean_size": 30.0}, "rev-vdW-DF2 against r²SCAN+rVV10": {"on_each_member's_sign": {"agree": 2, "disagree": 0}, "on_each_pair's_order": {"agree": 1, "disagree": 0}, "mean_difference": -0.005, "mean_absolute_difference_as_percent_of_the_mean_size": 3.9, "mean_absolute_difference_in_changes_between_members_as_percent_of_their_mean_size": 50.0}, "RPBE against r²SCAN+rVV10": {"on_each_member's_sign": {"agree": 2, "disagree": 0}, "on_each_pair's_order": {"agree": 0, "disagree": 0, "too_close_to_tell": 1}, "mean_difference": 0.095, "mean_absolute_difference_as_percent_of_the_mean_size": 14.8, "mean_absolute_difference_in_changes_between_members_as_percent_of_their_mean_size": 130.0}}}, {"quantity": "the largest rise on the whole way from the reactants to the products, any desorption included, in eV", "methods_and_checks": ["Plane-wave PAW DFT on slabs in VASP 6.6.1, with no zero-point terms. A learned potential proposed the structures, r²SCAN+rVV10 converged them, and any other method is a single point on those. This sort of step missed our check against measurements. Against 4 measured apparent activation energies, of silanes with silica's OH and of water with Al–CH₃, with zero-point terms added, r²SCAN+rVV10 was off by 0.27 eV on average (31% of their mean size), and too low in 2. On the same structures the error was 0.26 eV (30%) in HSE06-D3(BJ), 0.28 eV (33%) in rev-vdW-DF2, 0.48 eV (56%) in RPBE. Of 5 differences over 0.3 eV between those cases, r²SCAN+rVV10 had the right sign in 3, and was off by 0.45 eV (55%) on average. One reference was measured in supercritical CO₂, and one is our slope through two measured rates. No barrier of a metal precursor, or on a nitride, was checked. As a rough test of energies, one molecule's ligand exchanges in r²SCAN+rVV10 released this share of a whole cycle's measured heat, which includes the film's condensation: 72% for Al₂O₃. These checks, and any counts of repeated searches, are from calculations in our DFT code, another code. On our DFT code's structures for 81 cases, VASP's barriers and energies differed from that code's by a mean 0.016 eV in r²SCAN+rVV10 (1.4% of their mean size), by 0.009 eV or less in HSE06-D3(BJ) and RPBE (under 1%), and by 0.031 eV in rev-vdW-DF2 (3%). In the 38 quickest of 64 cases that were repeated whole, r²SCAN+rVV10's values differed by a median 0.013 eV (1%). But three of those searches ended with another path or site, and had values up to fourfold, or 1.5 eV, apart. RPBE has no dispersion term, so can put a state that dispersion binds, as it does a large adsorbed molecule, far too high. The methods' agreement is therefore also counted without it."], "members": [{"member": "0", "note": "Its own record lists a doubt.", "r²SCAN+rVV10": 0.69, "HSE06-D3(BJ)": 0.77, "rev-vdW-DF2": 0.66, "RPBE": 0.72}, {"member": "1", "r²SCAN+rVV10": 0.59, "HSE06-D3(BJ)": 0.7, "rev-vdW-DF2": 0.61, "RPBE": 0.75}], "agreement": {"margin": 0.03, "all methods but RPBE": {"on_each_member's_sign": {"agree": 2, "disagree": 0}, "on_each_pair's_order": {"agree": 1, "disagree": 0}}, "all methods": {"on_each_member's_sign": {"agree": 2, "disagree": 0}, "on_each_pair's_order": {"agree": 0, "disagree": 0, "too_close_to_tell": 1}}, "HSE06-D3(BJ) against r²SCAN+rVV10": {"on_each_member's_sign": {"agree": 2, "disagree": 0}, "on_each_pair's_order": {"agree": 1, "disagree": 0}, "mean_difference": 0.095, "mean_absolute_difference_as_percent_of_the_mean_size": 14.8, "mean_absolute_difference_in_changes_between_members_as_percent_of_their_mean_size": 30.0}, "rev-vdW-DF2 against r²SCAN+rVV10": {"on_each_member's_sign": {"agree": 2, "disagree": 0}, "on_each_pair's_order": {"agree": 1, "disagree": 0}, "mean_difference": -0.005, "mean_absolute_difference_as_percent_of_the_mean_size": 3.9, "mean_absolute_difference_in_changes_between_members_as_percent_of_their_mean_size": 50.0}, "RPBE against r²SCAN+rVV10": {"on_each_member's_sign": {"agree": 2, "disagree": 0}, "on_each_pair's_order": {"agree": 0, "disagree": 0, "too_close_to_tell": 1}, "mean_difference": 0.095, "mean_absolute_difference_as_percent_of_the_mean_size": 14.8, "mean_absolute_difference_in_changes_between_members_as_percent_of_their_mean_size": 130.0}}}, {"quantity": "the reaction energy, in eV", "methods_and_checks": ["Plane-wave PAW DFT on slabs in VASP 6.6.1, with no zero-point terms. A learned potential proposed the structures, r²SCAN+rVV10 converged them, and any other method is a single point on those. This sort of step missed our check against measurements. Against 4 measured apparent activation energies, of silanes with silica's OH and of water with Al–CH₃, with zero-point terms added, r²SCAN+rVV10 was off by 0.27 eV on average (31% of their mean size), and too low in 2. On the same structures the error was 0.26 eV (30%) in HSE06-D3(BJ), 0.28 eV (33%) in rev-vdW-DF2, 0.48 eV (56%) in RPBE. Of 5 differences over 0.3 eV between those cases, r²SCAN+rVV10 had the right sign in 3, and was off by 0.45 eV (55%) on average. One reference was measured in supercritical CO₂, and one is our slope through two measured rates. No barrier of a metal precursor, or on a nitride, was checked. As a rough test of energies, one molecule's ligand exchanges in r²SCAN+rVV10 released this share of a whole cycle's measured heat, which includes the film's condensation: 72% for Al₂O₃. These checks, and any counts of repeated searches, are from calculations in our DFT code, another code. On our DFT code's structures for 81 cases, VASP's barriers and energies differed from that code's by a mean 0.016 eV in r²SCAN+rVV10 (1.4% of their mean size), by 0.009 eV or less in HSE06-D3(BJ) and RPBE (under 1%), and by 0.031 eV in rev-vdW-DF2 (3%). In the 38 quickest of 64 cases that were repeated whole, r²SCAN+rVV10's values differed by a median 0.013 eV (1%). But three of those searches ended with another path or site, and had values up to fourfold, or 1.5 eV, apart. RPBE has no dispersion term, so can put a state that dispersion binds, as it does a large adsorbed molecule, far too high. The methods' agreement is therefore also counted without it."], "members": [{"member": "0", "note": "Its own record lists a doubt.", "r²SCAN+rVV10": -1.87, "HSE06-D3(BJ)": -1.88, "rev-vdW-DF2": -1.78, "RPBE": -0.7}, {"member": "1", "r²SCAN+rVV10": -0.54, "HSE06-D3(BJ)": -0.45, "rev-vdW-DF2": -0.56, "RPBE": -0.63}], "agreement": {"margin": 0.03, "all methods but RPBE": {"on_each_member's_sign": {"agree": 2, "disagree": 0}, "on_each_pair's_order": {"agree": 1, "disagree": 0}}, "all methods": {"on_each_member's_sign": {"agree": 2, "disagree": 0}, "on_each_pair's_order": {"agree": 1, "disagree": 0}}, "HSE06-D3(BJ) against r²SCAN+rVV10": {"on_each_member's_sign": {"agree": 2, "disagree": 0}, "on_each_pair's_order": {"agree": 1, "disagree": 0}, "mean_difference": 0.04, "mean_absolute_difference_as_percent_of_the_mean_size": 4.1, "mean_absolute_difference_in_changes_between_members_as_percent_of_their_mean_size": 7.5}, "rev-vdW-DF2 against r²SCAN+rVV10": {"on_each_member's_sign": {"agree": 2, "disagree": 0}, "on_each_pair's_order": {"agree": 1, "disagree": 0}, "mean_difference": 0.035, "mean_absolute_difference_as_percent_of_the_mean_size": 4.6, "mean_absolute_difference_in_changes_between_members_as_percent_of_their_mean_size": 8.3}, "RPBE against r²SCAN+rVV10": {"on_each_member's_sign": {"agree": 2, "disagree": 0}, "on_each_pair's_order": {"agree": 1, "disagree": 0}, "mean_difference": 0.54, "mean_absolute_difference_as_percent_of_the_mean_size": 52.3, "mean_absolute_difference_in_changes_between_members_as_percent_of_their_mean_size": 94.7}}}]}